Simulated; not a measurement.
{"formula": "Hf2Zr3In3", "space_group": "Immm", "property": "Bader charges", "method": {"name": "r²SCAN, with Bader's analysis of the density", "program": "our DFT code", "known_error": "In our tests on over 100 crystals, our DFT code's and VASP's mean charges of an element differed by 0.01 e in the median, and by about 0.3 e at most, in perchlorates, where our DFT code's match a calculation with all the electrons."}, "notes": ["Sites are numbered by element in the order of the structure's list, and are given only where an element's atoms differ by 0.05 e or more.", "A Bader charge is not an oxidation state: in a salt it's usually smaller, and in an alloy it also counts how the atoms share the space.", "Our own script averages the atoms' charges, and gives any maximum of the density on a bond between two like atoms of a non-metal or metalloid to those atoms.", "Electrons between the atoms, as in an electride, count as an atom's unless the density has a maximum there.", "The values leave out spin–orbit coupling."], "values": {"mean_charges_e": {"Hf": 0.38, "Zr": 0.82, "In": -1.07}, "charges_of_unlike_sites_e": {"Zr1": 0.88, "Zr2": 0.79, "In1": -0.94, "In2": -1.14}, "mean_basin_volumes_Å3": {"Hf": 20.6, "Zr": 18.7, "In": 26.3}}, "structure": {"cell": {"a": 4.269, "b": 4.41, "c": 18.752}, "sites": [["Hf", "4i", 0, 0, 0.2481], ["Zr", "2a", 0, 0, 0], ["Zr", "4j", 0.5, 0, 0.3761], ["In", "2c", 0.5, 0.5, 0], ["In", "4j", 0.5, 0, 0.1282]], "relaxed_in": "r²SCAN", "starting_structure": "a calculated one from the Alexandria database"}, "ground_state": {"method": "r²SCAN", "program": "our DFT code", "energy_above_hull_meV_per_atom": 5, "magnetic_order": "none"}, "run_times": {"this_property": ["Our DFT code, r²SCAN single point with Bader charges (8 atoms, 512 k-points): 44 s on 4 vCPUs (AMD EPYC)."]}}